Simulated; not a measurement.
{"formula": "Fe2CoAuN", "space_group": "P4/mmm", "property": "magnetic ground state among collinear orders", "method": {"name": "r²SCAN", "program": "dft", "known_error": "On metals of V to Ni other than oxides and halides in our tests, it told rightly whether a magnet has a net moment or is an antiferromagnet in 82 of 96, made strong magnets' net moments 14% too large on average, and gave moments to 13 of 22 that have no magnetic order. Its competing phases and elements may have used any of our builds. Put on one zero, their energies agreed within 0.13 meV per atom in nine of ten, but about one magnetic run in fifty ended in another state."}, "notes": ["The moments are spins alone, and a site's is that within a sphere whose radius is about 0.4 of its atom's shortest bond.", "The values with spin–orbit coupling rest on a further run, with no atom moved and the spins started along c. All the others leave it out.", "Moments that are too large can reverse the polarisation's sign, as they do in iron.", "In our tests r²SCAN made most magnetic metals' net moments too large, a few by over half. A weak moment can be several times too large, and even a large one may not be real."], "caution": "Some of these results are doubtful; see the notes after them.", "values": {"magnetic_order": "ferromagnetic", "kind_of_order_is_decided_in_this_method": true, "net_moment_μB_per_formula_unit": 7.18, "magnetisation_T": 1.45, "site_moments_μB": {"Fe": 2.64, "Co": 1.59, "Au": 0.09}, "spin_polarisation_at_fermi_level_percent": -80, "with_spin_orbit": {"sizes_of_spin_moments_μB": {"Fe": 2.65, "Co": 1.58}, "net_spin_moment_μB_per_formula_unit": 7.21}, "without_it_on_the_same_k_points": {"sizes_of_spin_moments_μB": {"Fe": 2.66, "Co": 1.59}, "net_spin_moment_μB_per_formula_unit": 7.24}, "list_of_orders": [{"order": "parallel spins", "energy_meV_per_magnetic_atom": 0}, {"order": "spins opposed in 1/4 of the Fe–Fe pairs at 2.73 Å, 1/4 of the Co–Fe pairs at 2.74 Å, half of the bridged Fe–Fe pairs at 3.87 Å and half of the bridged Co–Co pairs at 3.87 Å", "energy_meV_per_magnetic_atom": 70}, {"order": "spins opposed in half of the Fe–Fe pairs at 2.73 Å, half of the Co–Fe pairs at 2.74 Å, all of the bridged Fe–Fe pairs at 3.87 Å and all of the bridged Co–Co pairs at 3.87 Å", "energy_meV_per_magnetic_atom": 70}, {"order": "Co opposed to Fe (spins opposed in none of the Fe–Fe pairs at 2.73 Å, all of the Co–Fe pairs at 2.74 Å, none of the bridged Fe–Fe pairs at 3.87 Å and none of the bridged Co–Co pairs at 3.87 Å)", "energy_meV_per_magnetic_atom": 141}]}, "structure": {"cell": {"a": 3.866, "c": 3.871}, "sites": [["Fe", "2e", 0, 0.5, 0.5], ["Co", "1a", 0, 0, 0], ["Au", "1c", 0.5, 0.5, 0], ["N", "1b", 0, 0, 0.5]], "relaxed_in": "r²SCAN", "starting_structure": "a calculated one from the Alexandria database"}, "ground_state": {"method": "r²SCAN", "program": "dft", "energy_above_hull_meV_per_atom": 89}, "notes_on_the_results": {"notes": ["By their coarse meshes of k-points, the list's energies can be several meV off.", "The polarisation is averaged over about 0.1 eV, and is negative since it favours the minority spin.", "The search of magnetic orders also led to another form, with space group Pmmm and 11.62 Å³ per atom, which is 3 meV per atom lower. That form is ferromagnetic, with moments of up to 2.70 μB within atomic spheres.", "The pairs that N bridges at over 140° are Fe–N–Fe at 3.87 Å (180°); and Co–N–Co at 3.87 Å (180°).", "This is the lowest state, but for one that is told of below, found from 11 collinear starts. The list's distances and energies, per Fe or Co atom, are from rougher runs with fewer k-points, on the structure relaxed from parallel spins. With the two compared states relaxed and with the full k-points, the best other state (spins opposed in half of the Fe–Fe pairs at 2.73 Å, 1/4 of Co–Fe at 2.74 Å, half of bridged Fe–Fe at 3.87 Å and none of bridged Co–Co at 3.87 Å) lies 49 meV per Fe or Co atom higher. The list leaves out further states, from +73 up.", "The best other state, which lay at +73 meV per Fe or Co atom in the rougher runs, has relaxed into a structure that differs from the ground state's by a strain of up to 1.8% and shifts of up to 0.07 Å. A start with parallel spins that is relaxed from there ends in another form, 3 meV per atom below the one whose results are given here. So the difference between the orders holds a change of structure, and isn't only a coupling of the spins."]}}